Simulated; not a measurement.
{"property": "XPS core-level shifts at a defect", "host": "β-Si₃N₄", "formula": "Si3N4", "space_group": "P6_3/m", "defect": "Si on a site of N next to an interstitial H", "symbol": "Si_N–H_i(0)", "charge": 0, "series": ["Core-level shifts of the host's atoms around an interstitial guest next to Si on a site of N in β-Si₃N₄"], "method": "Every value is calculated by DFT, and not measured, in the plane-wave PAW program VASP 6.6.1. The cell has 168 sites, on a lattice from r²SCAN in our DFT code, with one mean-value k-point, a cutoff of 410 eV and the PAW files H, N and Si_GW. The start is the lowest state of this charge in an earlier search of many sites, shapes and spins, in r²SCAN and HSE06. Its relaxation is in the meta-GGA r²SCAN, as a closed shell. That state's bonds, charges and core levels are used to choose at most three atoms, within 5.5 Å of the defect. On that structure, r²SCAN, the screened hybrid HSE06 and the GGA PBEsol give each one's binding energy as the difference of two total energies (ΔSCF), without and with a whole core hole. Its electron leaves the cell, the valence electrons relax, and the atoms and the other core electrons are held. The hole has no spin, and there is no spin–orbit coupling. Such an energy holds a constant of the PAW file, so only its shift is given, from a reference in the same supercell. Our own code aligns each cell with the perfect one by its far atoms' core levels, and takes out the potential of a charged defect's images, as Kumagai and Oba's point charges (Phys. Rev. B 89, 195205) in the crystal's calculated static permittivity. Bader charges are from critic2, with the smooth valence density summed in the whole density's basins, so they can differ from all-electron ones. The warm-ups start from neutral atoms' density, which in a charged cell draws a harmless warning from VASP's mixer (BRMIX).", "definitions": "A positive shift is to a higher binding energy. It's that between two peaks of one sample, with one Fermi level, in the limit of few defects. A defect that moves the Fermi level also moves all the peaks together, which isn't counted. A charged defect's own potential is counted, with no screening by free carriers or by a nearby defect of the other sign. The initial-state part is from the Kohn–Sham core level in the ground state, and the screening part is the rest, which is negative where the electrons screen the hole better than at the reference. The final state is the one that an SCF with a closed shell reached, and there are no satellites, widths or intensities. Few atoms lie beside a dilute defect, so a shift doesn't show that its peak could be seen. A small v is a vacancy.", "lab_check": "This method missed its lab check, whose mark was a mean miss of 25%. On 36 shifts of a host's atom with one or two known bonds changed, r²SCAN's mean miss was 0.63 eV, or 56% of the measured shifts' mean size (59% in HSE06 and 52% in PBEsol). Of the 34 that were measured at 0.3 eV or more, it gave 33 the right sign and 1 almost no shift, but it gave the smaller shift of Si–H in silicon the wrong sign. All are lines of O, C, Si, Ge or As, so no metal's line was checked, and none was measured at a lone defect in a bulk crystal. They are of the same bond at a surface, at an interface or in a film, where its strain, screening and charge differ. Our shift was too large in 13 of the 14 where our defect was charged (mostly O–H), and too small in 15 of the 22 where it was neutral. On 6 shifts between two forms of a guest, mostly in heavily doped or implanted samples, r²SCAN's mean miss was 2.55 eV (89%), with every sign right. Most of that miss is from two shifts in SiO₂ between forms of opposite charge, which it made about 2.5 times too large.", "known_error": "In our tests in r²SCAN, a cell about twice as large moved 35 shifts at 16 charged defects by a mean 0.02 eV (1.5% of their mean size) and at most 0.08, and 12 shifts at 6 neutral ones by a mean 0.04 eV (6%) and at most 0.15, at a deep defect in silicon. A cutoff of 600 eV with harder PAW files for the light elements moved 20 shifts by a mean 0.01 eV (0.7%). Like atoms' core levels in the perfect cells differ by up to 0.04 eV, and mostly by under 0.01, so a shift of under 0.1 eV means little. Searching 61 defects again, with three times the random moves, found a lower state at 7 of their 183 stable charges (4%).", "notes": ["H has no core level.", "In our tests on a few gas molecules, the frozen core of this PAW file for Si made Si 2p shifts about 10% larger than all-electron ΔSCF's in PySCF with bonds to F or Cl, and about 20% with bonds to O."], "lines": [{"line": "Si 2p", "atom": "Si1", "which": "part of the defect itself, on no site of Si's own or sharing one", "neighbours_in_r²SCAN": "1 H at 1.48 Å and 3 Si at 2.12 to 2.14 Å", "against": "the line of Si in the perfect crystal", "shift_eV": {"r²SCAN": -3.97, "HSE06": -3.9, "PBEsol": -3.64}, "agreement_between_methods": "The three methods agree on the sign. They span 0.33 eV, or 9% of their mean size.", "parts_in_r²SCAN_eV": {"initial_state": -3.43, "screening": -0.54}, "alignment_and_images_included_in_r²SCAN_eV": 0.09, "reference_sites_in_r²SCAN": [{"neighbours": "4 N at 1.73 to 1.74 Å", "Bader_charge_e": 3.08}]}, {"line": "N 1s", "atom": "N19", "which": "of the N at and around the defect, the one with the largest initial-state shift, which is on or near a site of its own, 4.7 Å from the nearest part of the defect", "neighbours_in_r²SCAN": "3 Si at 1.76 Å", "against": "the line of N on the same kind of site in the perfect crystal", "shift_eV": {"r²SCAN": 0.33, "HSE06": 0.35, "PBEsol": 0.34}, "shift_from_the_mean_line_of_all_its_sites_eV": {"r²SCAN": 0.43, "HSE06": 0.45, "PBEsol": 0.43}, "agreement_between_methods": "The three methods agree on the sign. They span 0.02 eV, or 6% of their mean size.", "parts_in_r²SCAN_eV": {"initial_state": 0.47, "screening": -0.14}, "alignment_and_images_included_in_r²SCAN_eV": 0.09, "reference_sites_in_r²SCAN": [{"is_this_atom's": true, "share": 0.75, "neighbours": "3 Si at 1.73 to 1.74 Å", "Bader_charge_e": -2.31, "shift_from_the_mean_eV": 0.1}, {"share": 0.25, "neighbours": "3 Si at 1.73 Å", "Bader_charge_e": -2.31, "shift_from_the_mean_eV": -0.3}]}, {"line": "N 1s", "atom": "N12", "which": "of the N at and around the defect, the one with the largest negative initial-state shift, which is on or near a site of its own, 2.8 Å from the nearest part of the defect", "neighbours_in_r²SCAN": "3 Si at 1.71 to 1.76 Å", "against": "the line of N on the same kind of site in the perfect crystal", "shift_eV": {"r²SCAN": -0.28, "HSE06": -0.27, "PBEsol": -0.27}, "shift_from_the_mean_line_of_all_its_sites_eV": {"r²SCAN": -0.18, "HSE06": -0.17, "PBEsol": -0.17}, "agreement_between_methods": "The three methods agree on the sign. They span 0.01 eV, or 4% of their mean size.", "parts_in_r²SCAN_eV": {"initial_state": -0.17, "screening": -0.11}, "alignment_and_images_included_in_r²SCAN_eV": 0.09, "reference_sites_in_r²SCAN": [{"is_this_atom's": true, "share": 0.75, "neighbours": "3 Si at 1.73 to 1.74 Å", "Bader_charge_e": -2.31, "shift_from_the_mean_eV": 0.1}, {"share": 0.25, "neighbours": "3 Si at 1.73 Å", "Bader_charge_e": -2.31, "shift_from_the_mean_eV": -0.3}]}], "structure_in_r²SCAN": {"shape": "One Si lies 0.58 Å from a 3-fold site of N, with 1 H at 1.48 Å and 3 Si at 2.12 to 2.14 Å. One H lies between the sites, with 1 Si at 1.48 Å. Those two atoms are 1.48 Å apart. The site of N that holds Si is of kind 1 of 2, which has 3 Si at 1.73 to 1.74 Å in the perfect crystal.", "largest_force_eV_per_Å": 0.02, "triplet_above_the_closed_shell_at_this_structure_and_k_point_eV": 4.01, "nearest_and_most_shifted_atoms": {"columns": "atom, x, y and z (Å from the defect's middle), and initial-state shift (eV; N 1s and Si 2p) from its own site in the perfect crystal, or for one of the defect's own atoms from its reference", "rows": ["Si1 -0.740 -0.007 0.001 -3.43", "H2 0.740 0.007 0.000 –", "Si3 -1.165 -2.085 -0.002 -0.54", "Si4 -1.324 1.218 -1.653 -0.87", "Si5 -1.324 1.219 1.654 -0.87", "N6 2.430 1.942 0.000 +0.10", "N7 2.106 -2.265 0.001 +0.07", "Si8 0.842 2.669 -0.001 +0.17", "N9 -0.305 -2.276 1.536 -0.06", "N10 -0.307 -2.277 -1.540 -0.05", "N11 0.054 2.286 1.520 -0.17", "N12 0.054 2.286 -1.522 -0.17", "Si13 3.490 -1.212 0.001 +0.08", "N14 -1.274 0.150 -3.028 -0.06", "N15 -1.274 0.152 3.030 -0.06", "N16 3.459 -0.253 -1.448 +0.08", "N17 -4.075 -0.266 1.437 +0.20", "N18 -4.075 -0.267 -1.442 +0.20", "N19 -1.317 -4.625 -0.004 +0.47"]}, "primitive_cell_Å": ["0.0000 0.0000 -2.9061", "3.8027 -6.5865 0.0000", "-7.6055 0.0000 0.0000"], "supercell_matrix": [[0, 2, 1], [0, 1, -1], [-4, -1, 0]], "nearest_image_Å": 13.2}, "run_times": ["r²SCAN relaxation in VASP, with core levels and a triplet's single point (169 atoms): 542 s on 16 vCPUs (AMD EPYC).", "r²SCAN relaxation of the perfect cell in VASP, with core levels and Bader charges (168 atoms): 447 s on 16 vCPUs (AMD EPYC).", "r²SCAN single point in VASP, and its Bader charges in critic2, 2 runs (168 to 169 atoms): 265 to 345 s each on 16 vCPUs (AMD EPYC).", "r²SCAN single points without a core hole and with each, in VASP, from a semilocal warm-up, 3 runs (168 to 169 atoms): 382 to 902 s each on 16 vCPUs (AMD EPYC).", "HSE06 single point without a core hole, in VASP, from a semilocal warm-up, 2 runs (168 to 169 atoms): 671 to 684 s each on 16 vCPUs (Intel Xeon).", "HSE06 single point with a core hole, in VASP, from a semilocal warm-up, 6 runs (168 to 169 atoms): 758 to 1,107 s each on 16 vCPUs (AMD EPYC, Intel Xeon).", "PBEsol single points without a core hole and with each, in VASP, from a semilocal warm-up, 3 runs (168 to 169 atoms): 148 to 452 s each on 16 vCPUs (AMD EPYC, Intel Xeon).", "PBEsol single point without a core hole, in VASP, from a semilocal warm-up (168 atoms): 168 s on 16 vCPUs (AMD EPYC)."]}